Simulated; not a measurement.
{"what": "the Si 2p and N 1s XPS lines at a defect", "defect": "a dangling bond on Si, backed by three N", "place": "5.4 Å into the amorphous Si₃N₄ from interface 1, Si₃N₄ under SiO₂", "stack": "SiO₂ on Si₃N₄ (model 2)", "series": ["XPS lines: the dangling bonds of one stack, in a stack of SiO₂ on Si₃N₄ (model 2)"], "model": "The clean cell has 264 atoms and is 11.3 × 11.3 Å in the plane. It repeats 14 Å of amorphous Si₃N₄ and 12 Å of amorphous SiO₂, with no vacuum. The two glasses are one small, fully bonded network, of about 2.8 g/cm³ in the nitride and 2.3 in the oxide. 11% of the nitride's atoms are H, which its band edges and permittivity leave out. The cell is one of 48 networks that were annealed by switching bonds under a model of springs, with 17 H atoms on chosen sorts of site. The learned potential PET-MAD relaxed the lowest, and r²SCAN chose among eight for a low energy, a clean gap and a usual density. The cell was aged until 47 anneals and pushes with PET-MAD proposed nothing that r²SCAN put 0.01 eV lower. r²SCAN then relaxed its atoms and its period. A real interface has many local structures, and this is only one.", "method": "XPS binding energies by ΔSCF in VASP 6.6.1, with plane waves to 420 eV and PAW potentials, in the screened hybrid HSE06, the meta-GGA r²SCAN and the GGA PBEsol, each self-consistent. A binding energy is the total energy with one core electron taken from one atom, less the ground state's, with the atoms held. The valence electrons relax about the hole. The hole is spherical and has no spin, and the other core electrons are frozen, so there are no multiplets, spin–orbit splittings, satellites or widths. The structures were relaxed beforehand in our DFT code's HSE06. The runs have the one k-point (¼, ¼, ¼). The electron leaves the cell, and the hole's periodic images are removed by this study's own solution of Komsa and Pasquarello's model, with the layers' calculated optical permittivities. That leaves a lone hole at its nearest interface, with the thick layer on each side going on for ever, and with any layer of under 8.5 Å between them as it is. No layer has free carriers. The defect has the lowest form that a search found near its site, from starts that were built by rule or proposed by learned potentials. It's named as it was built, and its bonds show what it became. Only a few of the added and near atoms have a hole. Most near ones were picked for a bond to an added atom or for the largest change of their potential in our DFT code, so they aren't typical. Each charge has the spin that a search for lower electronic states found in our DFT code, and keeps it with the hole. Of the charges that stayed at the defect, those given are up to three that HSE06 has lowest as the Fermi level crosses the gap of amorphous Si₃N₄, with the one at its top, and the neutral one of a bare O vacancy. None under −4 was tried, and those over +4 only for some impurities and added protons. The defect's own images are removed by that model too, with static permittivities, and its cell is lined up with the clean stack at the far atoms. The PAW files are H, N, O and Si_GW. VASP's warning from BRMIX comes once, as a charged cell's run starts from neutral atoms' densities, and is harmless there. Where mixing didn't settle, a run went on by direct minimisation, and any error from FEXCP is that first try's.", "known_errors": "Against measurements, this study's HSE06 values (r²SCAN's at metals) were off on average by 0.32 eV (28.4%) in 55 shifts of atoms at interfaces or defects (with the right sign in 50 of the 51 of 0.3 eV or more), 0.33 eV (12.1%) in 16 shifts between layers (with the right sign in 16 of the 16 of 0.3 eV or more) and 0.42 eV (42% of a typical shift of 1 eV) in 38 lines counted from another element's or from a metal's Fermi level. Our marks are 25% with nine right signs in ten for each of the first two groups, and 0.5 eV for the third. By those, the first misses. Without GeO₂'s values, whose miss led us to change Ge's PAW file, the first group was 0.29 eV (26.6%) off, and the first misses. 49 more measured values have no calculated one. A measured peak's assignment to a bonding is itself often inferred, and some were measured on another shell, as Ga's and Ge's 3d. Of the shifts in the first two groups, Si's 36 were 0.20 eV (10.8%) off. As a test of the frozen core, HSE06's shifts between gas molecules were set against all-electron ΔSCF in PySCF: Si 2p was, on average over 5 shifts, 0.26 eV (12%) too large; N 1s was, on average over 5 shifts, 0.07 eV (2%) off. In r²SCAN, a cell of twice the area moved six shifts in three clean stacks by up to 0.04 eV (4% of a shift of 1 eV), and a 4 × 4 mesh of k-points by up to 0.01. A shift between two layers includes this model's interface dipole. Its error can only be judged from the band offsets, which have the functional's own error too. In our DFT code's HSE06 its barrier for holes from amorphous Si₃N₄ into amorphous SiO₂, as a mean over its interfaces, is 0.03 eV (1%) over one laboratory's measurement. Over this study's defects the size checks average 0.02, 0.03 and 0.07 eV at charges 0, ±1 and ±2 (about 9, 3 and 6% of the initial-state changes), though far-reaching forms have none. At ±3 and ±4, where few have one, the correction for the defect's images averages 0.4 eV (25%). No higher charge has one, so those are the least sure. ", "notes": ["With the defect in charge −1, the defect has rebonded, and left the site at which it was built."], "conventions": "A shift is positive where the binding energy is higher, and counts from a layer's mean line in the clean stack: Si 2p and N 1s from that of the amorphous Si₃N₄. A mean line is that of the layer's regular inner atoms, with their mean initial state and the mean screening of up to three of them. A shift's initial-state part is that of the core's Kohn–Sham level in the ground state, and its final-state part is the rest, which comes from how the hole is screened. Each binding energy is calculated as a difference from the same line in a gas, and put on an absolute scale by the measured Si 2p at 107.3 eV in SiH₄ (as given in Ozaki, arXiv:1607.05544, 2016) and N 1s at 405.56 eV in NH₃ (as given in Huang, J. Chem. Theory Comput., 20, 7990, 2024). A shift uses no measured value. The valence edge of amorphous Si₃N₄ is its bulk's, at the layer's middle in the clean stack, in each functional's own bands, and a crystal's includes spin–orbit coupling. Its distance from this cell's last filled level is our DFT code's, with r²SCAN's for PBEsol. A measurement from the Fermi level is higher by that level's height over the edge. An IAO charge is an atom's charge in our DFT code's intrinsic atomic orbitals, in HSE06, without the hole. Atoms keep their numbers in the clean stack. A depth counts from the plane that divides two layers, which an interface's own atoms can lie on either side of. Both interfaces are Si₃N₄ under SiO₂. Added atoms follow the last. A change is an atom's binding energy with the defect, less its own in the clean stack. Places in Å count from the defect's centre, with z across the layers. In the model of the images the defect is three Gaussian charges of either sign, at that centre and 4 Å above and below it, which add up to its own and are fitted to the far atoms' levels. A size check is what a cell of twice the area, relaxed again, would add to a line's initial-state part, going by the potential at that atom in our DFT code's HSE06. The values don't include it.", "mean_lines_of_the_clean_stack": [{"line": "Si 2p", "layer": "amorphous Si₃N₄", "inner_atoms": 33, "of_which_a_hole_counts_in_the_mean": 3, "shift_eV": "the zero", "Si 2p binding energy from the valence edge of amorphous Si₃N₄, eV": {"HSE06": 100.48, "r²SCAN": 101.05, "PBEsol": 101.17}, "standard_deviation_of_their_initial_state_shifts_in_PBEsol_eV": 0.27, "slope_of_the_layer's_initial_state_shifts_along_z_in_PBEsol_eV_per_nm": 0.07, "part of the line that is screening by the other layers, in the continuum model, eV": 0.05}, {"line": "N 1s", "layer": "amorphous Si₃N₄", "inner_atoms": 41, "of_which_a_hole_counts_in_the_mean": 3, "shift_eV": "the zero", "N 1s binding energy from the valence edge of amorphous Si₃N₄, eV": {"HSE06": 396.01, "r²SCAN": 396.57, "PBEsol": 396.96}, "standard_deviation_of_their_initial_state_shifts_in_PBEsol_eV": 0.35, "slope_of_the_layer's_initial_state_shifts_along_z_in_PBEsol_eV_per_nm": 0.07, "part of the line that is screening by the other layers, in the continuum model, eV": 0.04}, {"line": "Si 2p", "layer": "amorphous SiO₂", "inner_atoms": 17, "of_which_a_hole_counts_in_the_mean": 3, "shift_eV": {"HSE06": 1.93, "r²SCAN": 1.95, "PBEsol": 1.85}, "Si 2p binding energy from the valence edge of amorphous Si₃N₄, eV": {"HSE06": 102.41, "r²SCAN": 103.0, "PBEsol": 103.02}, "standard_deviation_of_their_initial_state_shifts_in_PBEsol_eV": 0.23, "slope_of_the_layer's_initial_state_shifts_along_z_in_PBEsol_eV_per_nm": -0.15, "part of the line that is screening by the other layers, in the continuum model, eV": -0.1}], "the_same_atoms_in_the_clean_stack": [{"atom": "Si96", "place": "5.6 Å into the amorphous Si₃N₄ from interface 1", "bonds_angstrom": {"H97": 1.434, "N37": 1.686, "N84": 1.688, "N29": 1.725}, "iao_charge": 1.33, "Si 2p shift, eV": {"HSE06": -0.74, "r²SCAN": -0.74, "PBEsol": -0.7}, "parts_of_PBEsol's_shift_eV": {"initial_state": -0.79, "final_state": 0.09}}, {"atom": "N9", "place": "5.2 Å into the amorphous Si₃N₄ from interface 2", "bonds_angstrom": {"Si171": 1.727, "Si177": 1.745, "Si131": 1.774}, "bond_angles_degrees": [86, 105, 164], "iao_charge": -1.11, "N 1s shift, eV": {"HSE06": 0.39, "r²SCAN": 0.38, "PBEsol": 0.38}, "parts_of_PBEsol's_shift_eV": {"initial_state": 0.45, "final_state": -0.07}}, {"atom": "N37", "place": "6.2 Å into the amorphous Si₃N₄ from interface 1", "bonds_angstrom": {"Si96": 1.686, "Si166": 1.712, "Si105": 1.725}, "bond_angles_degrees": [112, 120, 124], "iao_charge": -1.14, "N 1s shift, eV": {"HSE06": -0.24, "r²SCAN": -0.24, "PBEsol": -0.23}, "parts_of_PBEsol's_shift_eV": {"initial_state": -0.38, "final_state": 0.15}}], "with_the_defect": [{"charge": "+1", "net_spin_moment_mu_B": 0, "Fermi levels at which our DFT code's HSE06 has it lowest of the charges that stayed at the defect, in eV over the valence edge of amorphous Si₃N₄ where that layer comes nearest, in a gap of 4.44 eV": [0.0, 1.55], "place": "6.4 Å into the amorphous Si₃N₄ from interface 1", "new_bonds_angstrom": {"N9–Si96": 2.03}, "atoms_with_a_hole": [{"atom": "Si96", "which": "0.0 Å from the defect's centre", "place": "6.4 Å into the amorphous Si₃N₄ from interface 1", "bonds_angstrom": {"N37": 1.625, "N84": 1.655, "N29": 1.685, "N9": 2.028}, "iao_charge": 1.52, "Si 2p shift, eV": {"HSE06": 1.01, "r²SCAN": 0.96, "PBEsol": 0.9}, "parts_of_PBEsol's_shift_eV": {"initial_state": 0.88, "final_state": 0.02}, "change_eV": {"HSE06": 1.75, "r²SCAN": 1.69, "PBEsol": 1.6}, "parts_of_PBEsol's_change_eV": {"initial_state": 1.67, "final_state": -0.07}, "size_check_eV": -0.02}, {"atom": "N9", "which": "2.0 Å from the defect's centre", "place": "5.5 Å into the amorphous Si₃N₄ from interface 2", "bonds_angstrom": {"Si177": 1.799, "Si171": 1.814, "Si131": 1.923, "Si96": 2.028}, "iao_charge": -1.04, "N 1s shift, eV": {"HSE06": 2.07, "r²SCAN": 2.02, "PBEsol": 1.94}, "parts_of_PBEsol's_shift_eV": {"initial_state": 2.2, "final_state": -0.26}, "change_eV": {"HSE06": 1.69, "r²SCAN": 1.64, "PBEsol": 1.56}, "parts_of_PBEsol's_change_eV": {"initial_state": 1.75, "final_state": -0.19}, "size_check_eV": -0.01}, {"atom": "N37", "which": "1.6 Å from the defect's centre", "place": "6.2 Å into the amorphous Si₃N₄ from interface 1", "bonds_angstrom": {"Si96": 1.625, "Si166": 1.732, "Si105": 1.75}, "bond_angles_degrees": [113, 122, 124], "iao_charge": -1.11, "N 1s shift, eV": {"HSE06": 0.94, "r²SCAN": 0.93, "PBEsol": 0.89}, "parts_of_PBEsol's_shift_eV": {"initial_state": 0.76, "final_state": 0.13}, "change_eV": {"HSE06": 1.18, "r²SCAN": 1.16, "PBEsol": 1.12}, "parts_of_PBEsol's_change_eV": {"initial_state": 1.14, "final_state": -0.02}, "size_check_eV": -0.02}], "near_atoms_angstrom": {"Si96": [0.0, 0.0, 0.0], "N37": [-1.6, -0.17, 0.25], "N84": [1.07, -1.22, 0.32], "N29": [0.51, 1.57, 0.34], "N9": [0.95, 0.08, -1.79], "Si177": [1.62, 1.52, -0.94], "H85": [1.1, -1.87, 1.08], "Si171": [1.81, -1.42, -1.22], "Si166": [-2.41, -1.67, -0.04], "Si105": [-2.69, 1.18, 0.48], "Si115": [-0.4, 2.97, 0.48], "N60": [-1.44, -2.98, -0.56], "N22": [3.14, 1.28, -0.33], "N23": [-2.06, 2.75, 0.56], "Si131": [0.71, 1.34, -3.22], "Si175": [-0.37, -3.09, -1.94], "N50": [1.31, -2.97, -1.74]}, "PBEsol's initial-state changes of the near atoms' lines, with no hole, eV": {"Si96 2p": 1.67, "N37 1s": 1.14, "N84 1s": 0.93, "N29 1s": 0.78, "N9 1s": 1.75, "Si177 2p": 0.81, "Si171 2p": 0.91, "Si166 2p": 0.58, "Si105 2p": 0.63, "Si115 2p": 0.54, "N60 1s": 0.53, "N22 1s": 0.64, "N23 1s": 0.53, "Si131 2p": 0.94, "Si175 2p": 0.52, "N50 1s": 0.58}}, {"charge": "−1", "net_spin_moment_mu_B": 0, "Fermi levels at which our DFT code's HSE06 has it lowest of the charges that stayed at the defect, in eV over the valence edge of amorphous Si₃N₄ where that layer comes nearest, in a gap of 4.44 eV": [1.56, 4.44], "place": "5.4 Å into the amorphous Si₃N₄ from interface 1", "new_bonds_angstrom": {"Si96–Si188": 2.32}, "broken_bonds_angstrom": {"N39–Si188": 3.09}, "atoms_with_a_hole": [{"atom": "Si96", "which": "0.0 Å from the defect's centre", "place": "5.4 Å into the amorphous Si₃N₄ from interface 1", "bonds_angstrom": {"N84": 1.707, "N37": 1.707, "N29": 1.746, "Si188": 2.325}, "iao_charge": 1.1, "Si 2p shift, eV": {"HSE06": -1.29, "r²SCAN": -1.32, "PBEsol": -1.22}, "parts_of_PBEsol's_shift_eV": {"initial_state": -1.09, "final_state": -0.13}, "change_eV": {"HSE06": -0.55, "r²SCAN": -0.58, "PBEsol": -0.51}, "parts_of_PBEsol's_change_eV": {"initial_state": -0.29, "final_state": -0.22}, "size_check_eV": -0.03}, {"atom": "N9", "which": "3.2 Å from the defect's centre", "place": "5.2 Å into the amorphous Si₃N₄ from interface 2", "bonds_angstrom": {"Si171": 1.727, "Si177": 1.747, "Si131": 1.77}, "bond_angles_degrees": [87, 103, 165], "iao_charge": -1.11, "N 1s shift, eV": {"HSE06": 0.06, "r²SCAN": 0.06, "PBEsol": 0.06}, "parts_of_PBEsol's_shift_eV": {"initial_state": 0.14, "final_state": -0.08}, "change_eV": {"HSE06": -0.33, "r²SCAN": -0.32, "PBEsol": -0.32}, "parts_of_PBEsol's_change_eV": {"initial_state": -0.31, "final_state": -0.01}, "size_check_eV": 0.01}, {"atom": "N37", "which": "1.7 Å from the defect's centre", "place": "6.2 Å into the amorphous Si₃N₄ from interface 1", "bonds_angstrom": {"Si96": 1.707, "Si166": 1.708, "Si105": 1.727}, "bond_angles_degrees": [111, 117, 124], "iao_charge": -1.14, "N 1s shift, eV": {"HSE06": -0.73, "r²SCAN": -0.74, "PBEsol": -0.71}, "parts_of_PBEsol's_shift_eV": {"initial_state": -0.76, "final_state": 0.05}, "change_eV": {"HSE06": -0.5, "r²SCAN": -0.5, "PBEsol": -0.48}, "parts_of_PBEsol's_change_eV": {"initial_state": -0.38, "final_state": -0.1}, "size_check_eV": -0.01}], "near_atoms_angstrom": {"Si96": [0.0, 0.0, 0.0], "N37": [-1.51, -0.13, -0.79], "N84": [1.12, -1.12, -0.63], "N29": [0.54, 1.56, -0.58], "H85": [1.58, -1.7, 0.07], "Si188": [-0.24, 0.12, 2.31], "Si177": [1.53, 1.36, -1.92], "Si105": [-2.63, 1.16, -0.55], "Si166": [-2.32, -1.61, -1.05], "Si115": [-0.36, 2.96, -0.5], "Si171": [1.77, -1.34, -2.22], "N30": [1.01, -0.87, 2.96], "N9": [1.17, 0.06, -3.03], "N88": [0.23, 1.7, 2.78], "N3": [-1.81, -0.46, 2.76], "N23": [-2.03, 2.75, -0.44], "N76": [-3.03, -1.84, 0.45]}, "PBEsol's initial-state changes of the near atoms' lines, with no hole, eV": {"Si96 2p": -0.29, "N37 1s": -0.38, "N84 1s": -0.29, "N29 1s": -0.42, "Si188 2p": -1.05, "Si177 2p": -0.33, "Si105 2p": -0.38, "Si166 2p": -0.38, "Si115 2p": -0.33, "Si171 2p": -0.25, "N30 1s": -0.68, "N9 1s": -0.31, "N88 1s": -0.6, "N3 1s": -0.6, "N23 1s": -0.31, "N76 1s": -0.42}}], "agreement_of_the_functionals_on_the_changes": {"margin": 0.1, "all methods": {"on_each_atom's_sign": {"agree": 6, "disagree": 0}, "on_each_pair's_order": {"agree": 13, "disagree": 0, "too_close_to_tell": 2}}, "r²SCAN against HSE06": {"on_each_atom's_sign": {"agree": 6, "disagree": 0}, "on_each_pair's_order": {"agree": 13, "disagree": 0, "too_close_to_tell": 2}, "mean_difference": -0.025, "mean_absolute_difference_as_percent_of_the_mean_size": 2.8, "mean_absolute_difference_in_changes_between_atoms_as_percent_of_their_mean_size": 2.6}, "PBEsol against HSE06": {"on_each_atom's_sign": {"agree": 6, "disagree": 0}, "on_each_pair's_order": {"agree": 13, "disagree": 0, "too_close_to_tell": 2}, "mean_difference": -0.045, "mean_absolute_difference_as_percent_of_the_mean_size": 6.8, "mean_absolute_difference_in_changes_between_atoms_as_percent_of_their_mean_size": 7.5}}, "median minutes for one hole on 32 CPUs, with each functional starting from the last one's orbitals": {"PBEsol": 2.7, "r²SCAN": 3.5, "HSE06": 14.7}, "run_times": ["single points of the ground state in VASP, in PBEsol, then r²SCAN, then HSE06, 3 runs (263 to 264 atoms): 2,127 to 2,723 s each on 32 vCPUs (AMD EPYC).", "single points with a core hole in VASP, in PBEsol, then r²SCAN, then HSE06, 18 runs (263 to 264 atoms): 908 to 5,210 s each on 32 vCPUs (AMD EPYC, Intel Xeon)."]}